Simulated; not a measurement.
{"formula": "NaGeH", "space_group": "P2_1/m", "property": "band gap", "method": {"name": "HSE06, without phonons or spin–orbit coupling, but for the values that name the coupling", "program": "dft", "known_error": "In our tests on 27 semiconductors to which it gave under 1 eV, HSE06 missed the measured gap by 0.2 eV on average."}, "notes": ["HSE06's band edges were sought on its k-mesh, at points where the ground state's bands lie at or near their edges, and where its own levels pointed to a narrower gap. So a place that symmetry doesn't fix is usually taken from those bands, and is only rough.", "Coordinates of k are in the reciprocal axes of the conventional cell."], "structure": {"cell": {"a": 4.733, "b": 3.995, "c": 6.049, "beta": 113.08}, "sites": [["Na", "2e", 0.1108, 0.25, 0.2981], ["Ge", "2e", 0.4448, 0.25, 0.8545], ["H", "2e", 0.7898, 0.25, 0.8637]], "relaxed_in": "r²SCAN", "starting_structure": "a calculated one from the Alexandria database"}, "values": {"band_gap_eV": 0.56, "gap_type": "indirect", "valence_top_at": "zone-boundary point k = (0, 0, 0.5)", "conduction_bottom_at": "near k = (0.18, 0, −0.55)", "least_direct_gap_eV": 0.63, "least_direct_gap_at": "near k = (0.12, 0, −0.53)", "band_gap_with_spin_orbit_eV": 0.56}, "ground_state": {"method": "r²SCAN", "program": "dft", "energy_above_hull_meV_per_atom": 20, "band_gap_eV": 0.44, "magnetic_order": "none"}, "notes_on_the_results": {"notes": ["At their nearest, the two edges' k-points lie 0.25 Å⁻¹ apart.", "Spin–orbit coupling doesn't change the gap in r²SCAN on this structure, and so is taken not to change HSE06's."]}, "run_times": {"this_property": ["HSE06 single point with band energies (6 atoms, 150 k-points, bands at 5 k-points): 17 s on 16 vCPUs (Intel Xeon).", "r²SCAN+SOC single point with band energies (6 atoms, 144 k-points, with a search for the band edges over many further k-points): 8 s on 16 vCPUs (Intel Xeon).", "Together these used 6.7 vCPU-minutes.", "Of these, the runs added for a study of the band edges with spin–orbit coupling (methods run: r²SCAN+SOC) used 2.1 vCPU-minutes.", "A calculation may also rest on runs that weren't added for it."]}}